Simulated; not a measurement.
{"formula": "LaCuGa6", "space_group": "P4/mmm", "property": "plasma frequency and Fermi velocity", "method": {"name": "r²SCAN", "program": "The DFT code and BoltzTraP2 26.3.1", "known_error": "In our tests on 28 metals, its plasma frequencies missed the measured ones by 13% in the median and were mostly too high, most of all in the magnets Fe and FeSn, at 1.7 and 2.6 times the measured."}, "notes": ["BoltzTraP2 interpolated the bands from 16082 irreducible k-points. The sums over the Fermi surface are at 300 K, without spin–orbit coupling. The plasma frequency is Drude's, unscreened. All electrons are taken to have one mean free path λ, which isn't calculated. Correlations that make electrons heavier are left out."], "values": {"plasma_frequency_eV": 4.46, "rms_fermi_velocity_1e5_m_per_s": 8.27, "resistivity_times_mean_free_path_1e-16_ohm_m2": 21.8, "lowest_plasma_frequency_eV": 3.4, "highest_plasma_frequency_eV": 4.91, "resistivity_times_mean_free_path_along_best_axis_1e-16_ohm_m2": 18.5, "resistivity_times_mean_free_path_along_worst_axis_1e-16_ohm_m2": 33.9}, "structure": {"cell": {"a": 4.406, "c": 7.636}, "sites": [["La", "1a", 0, 0, 0], ["Cu", "1b", 0, 0, 0.5], ["Ga", "2h", 0.5, 0.5, 0.1589], ["Ga", "4i", 0, 0.5, 0.3328]], "relaxed_in": "r²SCAN", "starting_structure": "a calculated one from the Alexandria database"}, "ground_state": {"method": "r²SCAN", "program": "dft", "energy_above_hull_meV_per_atom": 0, "magnetic_order": "none"}, "notes_on_the_results": {"notes": ["The plasma frequency is 4.91 eV in the ab plane and 3.40 along c, with a root mean square of 4.46. On their own k-mesh, these sums have 0.21 states per eV and atom at the Fermi level.", "The resistivity times λ is 18.5 × 10⁻¹⁶ Ω m² in the ab plane and 33.9 along c, with a harmonic mean of 21.8."]}, "run_times": {"this_property": ["r²SCAN single point with band energies, 2 runs (8 atoms, 294 k-points): 15 s (bands at 60 k-points) and 20 s (bands at 147 k-points) on 4 vCPUs (AMD EPYC).", "r²SCAN single point with band energies, 19 runs (8 atoms, 294 k-points): from 8 s (bands at 320 k-points) to 51 s (bands at 1,984 k-points) on 16 vCPUs (AMD EPYC), summing to 8.8 min.", "BoltzTraP2, band interpolation and Boltzmann transport, 5 runs (8 atoms, 4 bands): from 8 s (60 irreducible k-points) to 41 s (2,160 irreducible k-points) on 4 vCPUs (Intel Xeon), summing to 80 s.", "BoltzTraP2, band interpolation and Boltzmann transport, 2 runs (8 atoms, 4 bands): 3.0 min (5,952 irreducible k-points) and 24 min (16,082 irreducible k-points) on 32 vCPUs.", "Together these used 17 vCPU-hours."]}}